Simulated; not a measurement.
{"formula": "C6H7N3O3", "space_group": "P2_12_12_1", "property": "point defect", "of": {"defect": "N vacancy", "site": ["N", "4a", 0.1868, 0.9266, 0.8715]}, "method": {"name": "DD-RSH-CAM supercell at one k-point, with the atoms held where r²SCAN+rVV10 left them after a search in PBEsol, and corrected for its size", "program": "VASP 6.6.1, with our DFT code for the band gap and the permittivities, and pydefect 0.10.1 for the correction", "known_error": "Seven anion vacancies' levels were 0.2 eV from measured ones on average."}, "notes": ["Charges from +3 to −1 were calculated, in a supercell of 152 atoms whose images lie 9.0 Å apart. There, at one mean-value k-point, away from Γ, VASP relaxed 19 defect structures with PBEsol, and then, with r²SCAN+rVV10, the best at each charge that the defect held. A relaxation stops, often at its first step in the second functional, once it is predicted to gain under 4 meV more in the first or 8 meV in the second, and that gain is counted. One that runs out of steps may have up to 50 meV left. The size correction (after Kumagai and Oba) uses a static permittivity taken as 2.8 to 3.1 by axis. In our DFT code's perturbation theory with r²SCAN a polar vibration is too near zero in frequency to fix the permittivity, and that vibration is taken as real and very soft. Of three sites it is on the one that is lowest at a charge of +1, by 0.12 and 0.13 eV in PBEsol. Its other charges were started only there, and on another site its levels may differ.", "Only the nearest neighbours are listed, so longer bonds may be left out.", "The remaining notes are on the crystal's structure and ground state.", "In a crystal of molecules, the gap in r²SCAN+rVV10 was typically 35 to 45% narrower than by G₀W₀ in our tests."], "caution": "Some of these results are doubtful; see the notes after them.", "structure": {"cell": {"a": 5.675, "b": 7.044, "c": 17.011}, "sites": [["C", "4a", 0.0541, 0.0091, 0.1188], ["C", "4a", 0.0587, 0.1445, 0.1883], ["C", "4a", 0.0552, 0.8134, 0.4147], ["C", "4a", 0.14, 0.228, 0.808], ["C", "4a", 0.1767, 0.6575, 0.27], ["C", "4a", 0.1949, 0.1344, 0.8857], ["H", "4a", -0.0033, 0.9101, 0.461], ["H", "4a", 0.008, 0.1571, 0.7724], ["H", "4a", 0.0538, 0.3836, 0.3714], ["H", "4a", 0.0653, 0.1743, 0.9301], ["H", "4a", 0.2024, 0.1196, 0.2293], ["H", "4a", 0.1777, 0.6366, 0.2069], ["H", "4a", 0.2326, 0.9691, 0.1015], ["O", "4a", 0.0514, 0.6227, 0.4423], ["O", "4a", 0.1055, 0.3219, 0.148], ["O", "4a", 0.1265, 0.4304, 0.8097], ["N", "4a", -0.0277, 0.2234, 0.5324], ["N", "4a", 0.1011, 0.8298, 0.9241], ["N", "4a", 0.1868, 0.9266, 0.8715]], "relaxed_in": "r²SCAN+rVV10", "starting_structure": "a measured one from the Crystallography Open Database"}, "values": {"host_band_gap_eV": 7.84, "stable_charges": [1, 0, -1], "transition_levels": [{"charges": "+1/0", "above_valence_band_eV": 2.2, "below_conduction_band_eV": 5.64}, {"charges": "0/-1", "above_valence_band_eV": 5.4, "below_conduction_band_eV": 2.44}]}, "ground_state": {"method": "r²SCAN+rVV10", "program": "our DFT code", "energy_above_hull_meV_per_atom": 459, "magnetic_order": "none"}, "notes_on_the_results": {"notes": ["VASP then ran DD-RSH-CAM on three of the defect's structures and on the perfect cell, with the atoms held. Those are the states that were stable in r²SCAN or might become so, and the hybrid hasn't tested any other charge. The valence-band top is the perfect cell's highest level, moved by r²SCAN's step from its k-point to the true top, and the gap of 7.8 eV is DD-RSH-CAM's by our DFT code. DD-RSH-CAM's share of exact exchange falls from 100% at short range to 39% at long range, which is the inverse of the crystal's electronic permittivity, and is half way between at 0.4 Å.", "As the Fermi level rises through the gap, the defect's charge goes from +1 to 0, then −1. (+1/0) lies 2.20 eV above the valence-band top and 5.64 eV below the conduction-band bottom. (0/−1) lies 5.40 eV above the valence-band top and 2.44 eV below the conduction-band bottom.", "Counting from the valence-band top, the study from r²SCAN+rVV10's energies, in HSE06's gap of 5.2 eV, has (+1/0) at 0.69 eV; (0/−1) at 3.73 eV. That puts (+1/0) 4.52 eV and (0/−1) 1.48 eV below HSE06's conduction-band bottom.", "At a charge of +1, one H atom nearby moves 2.4 Å, and then has 1 C at 1.10 Å, while 2 other H atoms move 1.7 to 2.2 Å, and one C and one O have formed a bond of 1.69 Å. At a charge of 0, with one unpaired electron and 81% of the atoms' spin on three C, one H atom nearby moves 2.4 Å, and then has 1 C at 1.08 Å, while 2 other H atoms move 1.7 to 2.3 Å, and one C and one O have formed a bond of 1.43 Å. At a charge of −1, one H atom nearby moves 2.1 Å, and then has 1 C at 1.09 Å, while 4 other H atoms move 1.1 to 1.7 Å.", "At a charge of 0, DD-RSH-CAM leaves a force of 2.7 eV/Å, net of any in the perfect cell, on an atom, so that state might gain up to some tenths of an eV by relaxing.", "In the study in r²SCAN, the last electron at a charge of −1 is bound hardly more deeply, if at all, than one that traps itself in the perfect crystal, which gains 1.36 eV with its self-interaction avoided. So it may belong or pass to the host, and that charge may not be stable. In our tests on nine oxides of Zn, Cd or main-group metals, DD-RSH-CAM's gap was always wider than the measured one, by 0.7 eV on average. So this gap may be too wide, and levels may lie nearer one edge or both than is given.", "The remaining notes are on the crystal's structure and ground state.", "The crystal's relaxation moved far from the starting structure.", "Its volume ends 8% smaller than in the measured structure from which it began. The calculation leaves out thermal and zero-point expansion."]}, "run_times": {"this_property": ["Our DFT code, r²SCAN DFPT permittivity and Born charges with their ground state (76 atoms, 12 k-points, further k-points of its own for the field's response): 52 s on 16 vCPUs (Intel Xeon).", "Our DFT code, RPA@r²SCAN dielectric matrix at one q-point with its ground state (76 atoms, 2 k-points, 2,837 empty bands, 100 eV screening cutoff): 6.5 min on 16 vCPUs (Intel Xeon).", "Our DFT code, DD-RSH-CAM single point (76 atoms, 8 k-points): 4.0 min on 16 vCPUs (Intel Xeon).", "Our DFT code, DD-RSH-CAM's screened stand-in single point with band energies (76 atoms, 8 k-points, bands at 1 k-point): 6.3 min on 16 vCPUs (Intel Xeon).", "Our DFT code, r²SCAN single point (76 atoms, 12 k-points): 41 s on 4 vCPUs (Intel Xeon).", "Our DFT code, r²SCAN single point (76 atoms, 64 k-points): 64 s on 16 vCPUs (Intel Xeon).", "Our DFT code, r²SCAN single point with band energies, 4 runs (76 atoms): from 15 s (12 k-points, bands at 6 k-points) to 32 s (12 k-points, bands at 17 k-points) on 16 vCPUs (Intel Xeon), summing to 92 s.", "Our DFT code, HSE06 single point with band energies (76 atoms, 8 k-points, bands at 1 k-point): 2.8 min on 16 vCPUs (Intel Xeon).", "Our DFT code, r²SCAN DFPT Γ-point phonons, permittivity and Born charges with their ground state (76 atoms, 12 k-points, further k-points of its own for the field's response): 4.0 min on 16 vCPUs (Intel Xeon).", "pydefect, finite-size charge corrections, 24 runs: 2 to 4 s each on 4 vCPUs, summing to 68 s.", "Its runs, timed or not, include those on the perfect crystal, and the semilocal search for the defect's structures."]}}